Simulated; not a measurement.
{"formula": "W1.5Ta0.5B", "space_group": "I4/mcm", "property": "random alloy", "of": {"alloy": "(W1-xTax)2B", "x": 0.25}, "method": {"name": "r²SCAN on a special quasirandom cell of 48 atoms, at 0 K and without the entropy of mixing", "program": "The DFT code, and icet 4.0 for the arrangement", "known_error": "We have no test on such alloys, and in our tests on eight alloys of two metals, the mixing energy missed the measured or fitted one by 17 meV per atom on average, and by 48 in Cu–Au."}, "notes": ["Neither end member was found to have moments, and the cell was calculated without spin.", "The formation energy is relative to bcc Ta, bcc W and α-rhombohedral B."], "caution": "Some of these results are doubtful; see the notes after them.", "structure": {"cell": {"a": 5.605, "c": 4.8}, "sites": [[{"W": 0.75, "Ta": 0.25}, "8h", 0.1708, 0.6708, 0], ["B", "4a", 0, 0, 0.25]], "relaxed_in": "r²SCAN", "starting_structure": "one between the relaxed W2B and Ta2B, both begun in the structure of W2B, which is a measured one from the Crystallography Open Database"}, "values": {"mixing_energy_meV_per_atom": -23.0, "interaction_parameter_eV_per_shared_site": -0.184, "formation_energy_eV_per_atom": -0.369, "density_g_per_cm3": 16.6, "volume_Å3_per_atom": 12.57, "volume_above_vegards_law_percent": -0.1}, "ground_state": {"method": "r²SCAN", "program": "dft", "energy_above_hull_meV_per_atom": 69}, "notes_on_the_results": {"notes": ["The cell didn't keep the structure that is given, since the atoms of one kind of site moved 0.16 Å together, so its values are those of a distorted form.", "By a learned potential, Ta2B would distort in this structure and gain 28 meV per atom. Its energy and volume leave that out, while the alloy's cell was free to distort, so the mixing energy may be too low, and the departure from Vegard's law may be the distortion's.", "Among measured and predicted phases the hull is of W2B (I4/mcm), Ta2WB2 (P4/mbm) and W, and lies 92 meV per atom below the end members in this structure, from which the mixing energy is taken.", "The mixing energy takes the end members on the cell's own k-points, and would be −22.8 meV per atom with them on their usual meshes. In our tests on small cells of metals, the k-points left errors of up to 4 meV per atom in the mixing energy.", "The structure is the supercell's average, in W2B's symmetry, and the atoms lie up to 0.22 Å from its sites. A learned potential took the relaxation's first steps, and DFT finished it."]}, "run_times": {"this_property": ["r²SCAN single point, 5 runs (6 atoms): from 4 s (8×8×8 k-mesh, light settings) to 8 s (8×8×8 k-mesh, spin-polarised, light settings) on 4 vCPUs, summing to 29 s.", "r²SCAN relaxation, 2 runs (6 atoms): 5 s (8×8×8 k-mesh, 7 steps) and 12 s (11×11×11 k-mesh, 5 steps) on 4 vCPUs.", "r²SCAN single point with band energies (6 atoms, 576 k-points, bands at 248 k-points): 10 s on 4 vCPUs (Intel Xeon 6975P-C).", "r²SCAN single point with density of states (6 atoms, 256 k-points, 2,048-point k-mesh for the density of states): 5 s on 4 vCPUs (Intel Xeon 6975P-C).", "r²SCAN+SOC single point with density of states (6 atoms, 256 k-points, 2,048-point k-mesh for the density of states): 24 s on 4 vCPUs (Intel Xeon).", "The learned potential PET-MAD, first guess at the structure, which DFT may not use (6 atoms): 11 s on 4 vCPUs (AMD EPYC).", "r²SCAN single point, 7 runs (6 atoms): from 4 s (360 k-points, light settings) to 19 s (1,440 k-points) on 4 vCPUs (AMD EPYC), summing to 67 s.", "r²SCAN single point (48 atoms, 180 k-points): 2.6 min on 16 vCPUs (AMD EPYC).", "r²SCAN relaxation (6 atoms, 8×8×8 k-mesh, 5 steps): 10 s on 4 vCPUs (AMD EPYC).", "r²SCAN relaxation, 2 runs: 6 s (6 atoms, 1,008 k-points, 4 steps) and 2.1 min (48 atoms, 4×4×4 k-mesh, 7 steps) on 16 vCPUs (AMD EPYC).", "r²SCAN single point with band energies (6 atoms, 8×8×8 k-mesh, bands at 248 k-points): 10 s on 4 vCPUs (AMD EPYC).", "The learned potential PET-MAD, relaxations of the shaken end members, with the choice of their supercell (48 atoms): 52 s on 4 vCPUs (AMD EPYC).", "icet and the learned potential PET-MAD, search for a special quasirandom structure, and its relaxation to start DFT from (48 atoms): 28 s on 4 vCPUs (AMD EPYC).", "Together these used 94 vCPU-minutes.", "Of these, the runs added for a random alloy's supercell (methods run: r²SCAN, a learned potential) used 92 vCPU-minutes.", "A calculation may also rest on runs that weren't added for it.", "Its runs, timed or not, include those on its pure end members."]}}